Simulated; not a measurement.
{"formula": "VSi2", "space_group": "I4/mmm", "property": "optical response and colour of a metal", "method": {"name": "r²SCAN", "program": "dft", "known_error": "In our tests on 21 metals, its reflectance near 633 nm missed the measured one by 4 percentage points in the median, but by 19 to 28 in copper, TiN and AuAl₂, and in an earlier test by 38 in VN."}, "notes": ["The spectrum is that of independent particles, without local fields or spin–orbit coupling. The free electrons' damping isn't calculated, but taken as 0.1 eV. The transitions between bands are smeared by 0.1 eV, and their lifetimes, which would smooth peaks and dips, are left out.", "A reflectance is a flat surface's at normal incidence, and the colour is that of its mirror reflection in daylight. They and ε are means over polarisations. The film is free-standing and has that mean ε, and the sunlight is AM1.5G. The sphere is far smaller than the wavelength, and a value for a range is a mean over photon energy. The dip is the lowest clear local minimum from 390 to 750 nm, and its place is only rough.", "The lowest plasmon is taken as the first energy at which ε₁ rises through zero with an ε₂ under 2, or under 5 if that zero is sharp."], "caution": "The crystal's structure or ground state is in some doubt; see the notes after the results.", "values": {"unscreened_plasma_energy_of_free_electrons_eV": 4.97, "least_unscreened_plasma_energy_over_polarisations_eV": 4.41, "polarisation_of_plasmon_and_onset": "across c", "lowest_plasmon_eV": null, "interband_onset_eV": null, "reflectance_percent": {"450 nm": 45, "550 nm": 45, "633 nm": 38, "650 nm": 37}, "permittivity_at_633_nm": {"ε1": 13, "ε2": 8.6}, "dip_in_reflectance": {"wavelength_nm": 720, "reflectance_percent": 35}, "interband_ε2": {"0.5 eV": 15, "0.75 eV": 21, "1 eV": 23, "1.25 eV": 16, "1.5 eV": 11, "2 eV": 8.4, "3 eV": 16, "5 eV": 31}, "colour_CIELAB": {"L*": 72, "a*": -5, "b*": -2, "C*": 5}, "sunlight_absorbed_by_an_opaque_piece_percent": 52, "daylight_through_a_10_nm_film_percent": 28, "width_of_hyperbolic_range_eV": 0.0, "absorption_of_a_small_sphere_in_water_um2_per_um3": {"400 to 700 nm": 7.0, "700 to 1350 nm": 7.7}, "mean_interband_ε2_from_800_to_2500_nm": 18}, "measured": ["Measured on VSi2 (P6222): plasma energy 2.75 eV (Drude fit to optical constants).", "Measured on VSi2 (P6222): plasma energy 2.7 eV (optical).", "Measured on VSi2 (P6222): plasma energy 2.75 eV (optical)."], "structure": {"cell": {"a": 3.118, "c": 7.745}, "sites": [["V", "2a", 0, 0, 0], ["Si", "4e", 0, 0, 0.3354]], "relaxed_in": "r²SCAN", "starting_structure": "a calculated one from the Alexandria database"}, "ground_state": {"method": "r²SCAN", "program": "dft", "energy_above_hull_meV_per_atom": 74, "magnetic_order": "none"}, "notes_on_the_results": {"notes": ["The free electrons' plasma energy is 4.97 eV (5.2 across c and 4.4 along c). The plasmon is given for light polarised across c, where the crystal conducts best. That polarisation's ε₁ first rises through zero at 1.42 eV, but with an ε₂ of 11 that is too damped to count as a plasmon. That polarisation has no plasmon up to 21 eV.", "Up to 8 eV, the mean ε₂ of the transitions between bands has local peaks of 23 at 0.9 eV and 32 at 5.1 eV. For light polarised across c, the ε₂ of the transitions between bands is already over 1 at 0.3 eV, the lowest energy that is looked at, so no onset is given.", "At 633 nm, depending on the polarisation, it reflects 36% across c and 40% along c, a contrast of 4 points.", "Between 0.5 and 5 eV, a small sphere of it in water absorbs with its most prominent peak at 1.46 eV, where its cross-section for each volume is 11 μm² per μm³ and ε is 1.1 + 11i for the polarisation that absorbs most. By 5 eV that cross-section has risen further, to 14. The sphere's plasmon needs ε₁ near −3.5 and a small ε₂.", "From 0.75 eV to 1.41 eV, ε₁ is negative for one polarisation and positive for another, and that is the widest of several such stretches. But to count as hyperbolic it has to be larger in size than ε₂ in both, and no such range is 0.05 eV wide. Within that stretch it comes nearest at 1.32 eV, where ε is −3.0 + 13i across c and 4.3 + 19i along c.", "The remaining notes are on the crystal's structure and ground state.", "The crystal lies 74 meV per atom above another structure of this formula, a measured one (COD 1532198) in space group P6_222."]}, "run_times": {"this_property": ["r²SCAN single point with independent-particle optics (3 atoms, 1,600 k-points, 800-point k-mesh for the optics, 29 bands, k·p interpolation between the k-points): 16 s on 4 vCPUs (AMD EPYC)."]}}